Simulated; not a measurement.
{"formula": "ThSiS", "space_group": "I4/mmm", "property": "electric field gradients and quadrupole couplings", "method": {"name": "r²SCAN", "program": "dft", "known_error": "In our tests on 74 crystals, 83 quadrupole couplings of various elements lay typically 10% from the measured ones, and within 25% four times in five, though small ones can be far off."}, "notes": ["The gradients are for atoms at rest. Vzz is the tensor's principal value of largest size. A coupling is the size of eQVzz/h, for the isotope's tabulated quadrupole moment Q (Stone, IAEA, INDC(NDS)-0833, 2021).", "Spin–orbit coupling is left out, which can move the gradients at and beside Th. In our tests it moved some heavy elements' by next to nothing, and Bi's in Bi₂Se₃ by over half.", "We haven't compared a gradient at Th with measurement, so the known error doesn't cover it.", "The remaining notes are on the crystal's structure and ground state.", "A real form can lie above another if it is made at high pressure or temperature. DFT can also misrank two forms, as r²SCAN puts rutile above anatase, and hcp Co above bcc."], "caution": "Some of these results are doubtful; see the notes after them.", "values": {"sites": {"Th": {"Vzz_1e21_V_per_m2": 6.24, "asymmetry": 0.0, "isotope": "229Th", "quadrupole_coupling_size_MHz": 469, "highest_NQR_line_MHz": 141}, "Si": {"Vzz_1e21_V_per_m2": -7.47, "asymmetry": 0.5}, "S": {"Vzz_1e21_V_per_m2": -1.75, "asymmetry": 0.0, "Vzz_axis": "along c (towards a neighbouring Th)", "isotope": "33S", "quadrupole_coupling_size_MHz": 2.94, "highest_NQR_line_MHz": 1.47}}}, "structure": {"cell": {"a": 3.91, "c": 17.223}, "sites": [["Th", "4e", 0, 0, 0.137], ["Si", "4c", 0, 0.5, 0], ["S", "4e", 0, 0, 0.3117]], "relaxed_in": "r²SCAN", "starting_structure": "a calculated one from the Materials Project"}, "ground_state": {"method": "r²SCAN", "program": "dft", "energy_above_hull_meV_per_atom": 8, "magnetic_order": "none"}, "notes_on_the_results": {"notes": ["By Löwdin's projections, S's p orbital along the axis of Vzz holds 1.56 electrons, and the two across it 1.52 each on average. These counts move charge from anions to cations, so they compare only between sites with like neighbours, and to about 0.03 electron. In our tests an imbalance of under 0.2 electron followed the gradient poorly.", "At Th and Si, a coarser mesh of k-points may change the gradient by up to a quarter, or by 0.04 × 10²¹ V/m² where it is small.", "The remaining notes are on the crystal's structure and ground state.", "The crystal lies 8 meV per atom above another structure of this formula, one from our own calculations in space group Imm2."]}, "run_times": {"this_property": ["r²SCAN single point with electric field gradients (6 atoms, 3,087 k-points): 11 s on 16 vCPUs (Intel Xeon).", "r²SCAN single point with electric field gradients (6 atoms, 1,600 k-points): 11 s on 4 vCPUs (AMD EPYC).", "r²SCAN single point (6 atoms, 675 k-points): 9 s on 4 vCPUs (AMD EPYC).", "Together these used 4.3 vCPU-minutes."]}}